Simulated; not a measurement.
{"formula": "Ce2In", "space_group": "P6_3/mmc", "property": "orbital make-up of the electronic states", "method": {"name": "r²SCAN, with Löwdin's projections of the states", "program": "our DFT code", "known_error": "In our tests on 61 crystals, our DFT code and VASP agreed within 0.05 eV on a centre and 1 point on a share nine times in ten, but another choice of orbitals often changes a share by 10 to 60% of itself, and typically moves a centre by 0.1 eV, or by 0.3 for an early metal's d and 0.7 for a metal's p."}, "notes": ["Our DFT code projects the states on free atoms' orbitals, made orthogonal by Löwdin's method, and our own script averages over energy, so counts and shares are approximate.", "A shell's centre is the mean energy of the middle 80% of its filled states, over all its element's atoms, and its marks are the means around their 10% and 90% points. Its count includes its share of the bonds, so a formally empty shell has one too.", "Energies are from the Fermi level, and states are counted down to −12 eV, or −17 for Ce 5d, In 5s and In 5p. A shell may have gaps between its marks, so its centre is a mean and needn't be a level. Weight in a distant band can pull a mark far out, and the centre too.", "Densities of states are of both spins, and are converged to about 5%, except beside narrow peaks and in dips. Those at the Fermi level are averaged over about 0.1 eV, so beside a steep edge they take in its tail.", "The rest of the states lies in shells that aren't named, such as most elements' outer s, or in no orbital, as between the atoms. Most metals' empty p shells aren't projected on, so their neighbours' counts and shares take in part of that weight.", "The d shell of Ce is wide enough to take in part of the neighbours' states, so its weight in the filled states and at the Fermi level can be too high.", "These states are calculated without spin–orbit coupling, which would split Ce 4f and In 5p.", "The remaining notes are on the crystal's structure and ground state.", "r²SCAN leaves the 4f electron of trivalent Ce at the Fermi level, which can make an insulator a metal. A partly filled 4f shell has several states in r²SCAN, and a calculation can end in one that is up to 0.1 eV per atom above the lowest.", "r²SCAN can give a metal moments that are too large, or that the real one lacks, and can choose the wrong order."], "caution": "The crystal's structure or ground state is in some doubt; see the notes after the results.", "structure": {"cell": {"a": 5.582, "c": 6.751}, "sites": [["Ce", "2a", 0, 0, 0], ["Ce", "2c", "1/3", "2/3", 0.25], ["In", "2d", "1/3", "2/3", 0.75]], "relaxed_in": "r²SCAN", "starting_structure": "a calculated one from the Materials Project"}, "values": {"filled_shells": {"Ce 5d": {"electrons_per_atom": 2.2, "centre_eV": -1.29, "lower_mark_eV": -4.1, "upper_mark_eV": -0.3}, "Ce 4f": {"electrons_per_atom": 1.1, "centre_eV": -0.43, "lower_mark_eV": -0.9, "upper_mark_eV": -0.2}, "In 5s": {"electrons_per_atom": 1.1, "centre_eV": -5.2, "lower_mark_eV": -5.7, "upper_mark_eV": -4.2}, "In 5p": {"electrons_per_atom": 2.1, "centre_eV": -1.16, "lower_mark_eV": -2.2, "upper_mark_eV": -0.4}}, "states_at_the_fermi_level_per_eV_per_atom": 0.74, "mean_states_per_eV_per_atom_in_ranges_from_the_fermi_level": {"−1.5 to 0 eV": 1.51, "−0.3 to 0 eV": 1.37, "0 to 0.3 eV": 1.86, "0 to 1.5 eV": 4.48}, "shares_at_the_fermi_level_percent": {"Ce 4f": 54, "Ce 5d": 32, "In 5p": 10, "the rest": 3}, "states_at_the_fermi_level_per_eV_per_atom_of_its_element": {"Ce 5d": 0.35, "Ce 4f": 0.6, "In 5s": 0.01, "In 5p": 0.23}}, "ground_state": {"method": "r²SCAN", "program": "our DFT code", "energy_above_hull_meV_per_atom": 0, "magnetic_order": "ferromagnetic", "kind_of_order_is_decided_in_this_method": false}, "notes_on_the_results": {"notes": ["Within 1.5 eV of the Fermi level the density of states, per eV and atom and averaged over about 0.1 eV, is highest (8.64) at +1.45 eV. Within 1.5 eV of the Fermi level it is lowest (0.63) at the lower end of that range.", "The remaining notes are on the crystal's structure and ground state.", "The magnetic order is undecided, since an order that lay near or below parallel spins in rougher runs has no final run on this structure.", "A distortion to a lower symmetry strains the crystal by up to 0.4% and shifts atoms by up to 0.03 Å, which is averaged out in the structure that is given."]}, "run_times": {"this_property": ["Our DFT code, r²SCAN single point with density of states (24 atoms, 126 k-points, 480-point k-mesh for the density of states, spin-polarised): 34 min on 32 vCPUs (Intel Xeon)."]}}